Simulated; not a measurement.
{"formula": "C3H9N9O", "space_group": "P2_1", "property": "orbital make-up of the electronic states", "method": {"name": "r²SCAN+rVV10, with Löwdin's projections of the states", "program": "our DFT code", "known_error": "In our tests on 61 crystals, our DFT code and VASP agreed within 0.05 eV on a centre and 1 point on a share nine times in ten, but another choice of orbitals often changes a share by 10 to 60% of itself, and typically moves a centre by 0.1 eV, or by 0.3 for an early metal's d and 0.7 for a metal's p."}, "notes": ["Our DFT code projects the states on free atoms' orbitals, made orthogonal by Löwdin's method, and our own script averages over energy, so counts and shares are approximate.", "A shell's centre is the mean energy of the middle 80% of its filled states, over all its element's atoms, and its marks are the means around their 10% and 90% points. Its count includes its share of the bonds, so a formally empty shell has one too.", "Energies are from the valence-band top, and states are counted down to −12 eV. A shell may have gaps between its marks, so its centre is a mean and needn't be a level. Weight in a distant band can pull a mark far out, and the centre too.", "The shares of the highest filled and the lowest empty state are means over any states that are degenerate with them. Those within 0.3 eV can differ, since a flatter band nearby can outweigh that state.", "The rest of the states lies in shells that aren't named, such as most elements' outer s, or in no orbital, as between the atoms.", "The remaining notes are on the crystal's structure and ground state.", "In a crystal of molecules, the gap in r²SCAN+rVV10 was typically 35 to 45% narrower than by G₀W₀ in our tests."], "caution": "Some of these results are doubtful; see the notes after them.", "values": {"filled_shells": {"C 2p": {"electrons_per_atom": 1.8, "centre_eV": -6.84, "lower_mark_eV": -10.5, "upper_mark_eV": -3.0}, "H 1s": {"electrons_per_atom": 0.5, "centre_eV": -8.06, "lower_mark_eV": -10.5, "upper_mark_eV": -5.9}, "O 2p": {"electrons_per_atom": 4.7, "centre_eV": -3.54, "lower_mark_eV": -7.1, "upper_mark_eV": -1.6}, "N 2p": {"electrons_per_atom": 3.7, "centre_eV": -5.0, "lower_mark_eV": -10.1, "upper_mark_eV": -1.2}}, "shares_within_0.3_eV_of_the_valence_band_top_percent": {"N 2p": 89, "C 2p": 7, "H 1s": 1, "the rest": 3}, "shares_within_0.3_eV_of_the_conduction_band_bottom_percent": {"C 2p": 46, "N 2p": 36, "O 2p": 9, "H 1s": 2, "the rest": 7}, "shares_of_the_highest_filled_state_percent": {"N 2p": 89, "C 2p": 7, "H 1s": 1, "the rest": 3}, "shares_of_the_lowest_empty_state_percent": {"C 2p": 47, "N 2p": 34, "O 2p": 9, "H 1s": 1, "the rest": 8}}, "structure": {"cell": {"a": 7.231, "b": 4.614, "c": 11.276, "beta": 101.1}, "sites": [["C", "2a", 0.0929, 0, 0.2024], ["C", "2a", 0.2326, 0.4948, 0.9091], ["C", "2a", 0.2724, 0.6168, 0.5705], ["H", "2a", 0.0336, 0.3322, 0.0858], ["H", "2a", 0.1166, 0.3334, 0.4543], ["H", "2a", 0.1127, 0.2068, 0.7748], ["H", "2a", 0.1925, 0.6971, 0.3342], ["H", "2a", 0.265, 0.3294, 0.1722], ["H", "2a", 0.3492, -0.0273, 0.3125], ["H", "2a", 0.3595, 0.3127, 0.4636], ["H", "2a", 0.412, 0.2093, 0.8449], ["H", "2a", 0.485, 0.933, 0.0382], ["O", "2a", 0.2151, 0.6983, 0.9774], ["N", "2a", 0.0812, 0.3793, 0.8275], ["N", "2a", 0.1345, 0.2427, 0.1501], ["N", "2a", 0.1329, 0.7655, 0.6047], ["N", "2a", 0.2189, 0.9334, 0.6958], ["N", "2a", 0.221, 0.8707, 0.2842], ["N", "2a", 0.2465, 0.4328, 0.4743], ["N", "2a", 0.4003, 0.8906, 0.7159], ["N", "2a", 0.3958, 0.3555, 0.9095], ["N", "2a", 0.4399, 0.6892, 0.6378]], "relaxed_in": "r²SCAN+rVV10", "starting_structure": "a calculated one from the Materials Cloud three-dimensional crystals database, as copied in the data set Massive Atomic Diversity"}, "ground_state": {"method": "r²SCAN+rVV10", "program": "our DFT code", "energy_above_hull_meV_per_atom": 94, "magnetic_order": "none"}, "notes_on_the_results": {"notes": ["What a shell has below the lowest energy that is counted, as in the 2s bands of N, O and F, is left out, so its count can be short. That limit may run through a band here, so the marks and centres of C 2p, H 1s and N 2p may depend on it."]}, "run_times": {"this_property": ["Our DFT code, r²SCAN+rVV10 single point with density of states (44 atoms, 72 k-points, 480-point k-mesh for the density of states): 91 s on 16 vCPUs (AMD EPYC)."]}}